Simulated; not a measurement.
{"formula": "ZrTiAuIn", "space_group": "P4mm", "property": "Mössbauer parameters", "of": {"nucleus": "197Au"}, "method": {"name": "r²SCAN", "program": "dft", "known_error": "Those of linear gold(I) were 11 to 38% too small, and those of square-planar gold(III) up to 1.9 mm/s off, most of all where the measured one is near zero. These runs use the DFT code's usual PAW data, as the ground state did."}, "notes": ["The hyperfine field rests on the calculated magnetic order, leaves out its orbital and dipolar parts, which can be as large, and isn't given as a value. It has hardly been tested at this nucleus, and may be several times off.", "Spin–orbit coupling is left out, which can move the gradients at and beside Au and In. In our tests it moved some heavy elements' by next to nothing, and Bi's in Bi₂Se₃ by over half.", "The gradients are those of the magnetic state, whose order, uneven filling of the orbitals or slight distortion can give a site a gradient or an asymmetry that the structure's symmetry forbids.", "The line was fitted to shifts from −1.47 to +2.45 mm/s, so one outside that range may be further off.", "The remaining notes are on the crystal's structure and ground state.", "r²SCAN can give a metal moments that are too large, or that the real one lacks, and can choose the wrong order."], "caution": "The crystal's structure or ground state is in some doubt; see the notes after the results.", "structure": {"cell": {"a": 3.051, "c": 8.322}, "sites": [["Zr", "1a", 0, 0, 0], ["Ti", "1a", 0, 0, 0.4694], ["Au", "1b", 0.5, 0.5, 0.2496], ["In", "1b", 0.5, 0.5, 0.7245]], "relaxed_in": "r²SCAN", "starting_structure": "a calculated one from the Alexandria database"}, "values": {"sites": {"Au": {"isomer_shift_mm_per_s": null, "quadrupole_splitting_mm_per_s": -2.4, "Vzz_1e21_V_per_m2": -22.6, "asymmetry": 0, "Vzz_axis": "along c", "contact_hyperfine_field_T": null}}}, "ground_state": {"method": "r²SCAN", "program": "dft", "energy_above_hull_meV_per_atom": 99, "magnetic_order": "ferromagnetic", "kind_of_order_is_decided_in_this_method": false}, "notes_on_the_results": {"notes": ["The parameters are for atoms at rest. Velocities are for the γ ray of 77.3 keV. The splitting has the sign of eQVzz, for the ground level's tabulated quadrupole moment Q of +547 mb (Stone, IAEA, INDC(NDS)-0833, 2021).", "At Au the isomer shift comes out as +4.78 mm/s.", "At Au the calculation gives a contact hyperfine field of −25.3 T, counted as positive along the crystal's net spin moment.", "By Löwdin's projections in the DFT code, Au's d orbitals hold 9.55 electrons, and dxy + dx²−y² − (dxz + dyz)/2 − dz² is +0.04, with z along the axis of Vzz. These counts move charge from anions to cations, so they compare only between sites with like neighbours, and to about 0.03 electron. A positive imbalance makes Vzz more positive, but uneven p orbitals, which aren't counted, often outweigh it.", "The isomer shift is against a source in Pt, from the density at the nucleus by a straight line that is fitted to the measured shifts of 12 sites. It misses those by nearly a fifth of their range, so the shift isn't given as a value.", "The remaining notes are on the crystal's structure and ground state.", "The magnetic order is undecided, since the lowest states are too close to rank with confidence."]}, "run_times": {"this_property": ["r²SCAN single point with electric field gradients (4 atoms, 12,996 k-points, spin-polarised): 2.7 min on 16 vCPUs (Intel Xeon).", "r²SCAN single point with electric field gradients on a coarser k-mesh as a check (4 atoms, 5,054 k-points, spin-polarised): 5.6 min on 4 vCPUs (Intel Xeon).", "r²SCAN single point (4 atoms, 3,072 k-points, spin-polarised): 4.1 min on 4 vCPUs (Intel Xeon).", "Together these used 82 vCPU-minutes."]}}